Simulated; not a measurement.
{"formula": "C9H19Br2N3O5Pt", "space_group": "P-1", "property": "Bader charges", "method": {"name": "r²SCAN+rVV10, with Bader's analysis of the density", "program": "our DFT code", "known_error": "In our tests on over 100 crystals, our DFT code's and VASP's mean charges of an element differed by 0.01 e in the median, and by about 0.3 e at most, in perchlorates, where our DFT code's match a calculation with all the electrons."}, "notes": ["Sites are numbered by element in the order of the structure's list, and are given only where an element's atoms differ by 0.05 e or more.", "A Bader charge is not an oxidation state: in a salt it's usually smaller, and in an alloy it also counts how the atoms share the space.", "Our own script averages the atoms' charges, and gives any maximum of the density on a bond between two like atoms of a non-metal or metalloid to those atoms.", "The values leave out spin–orbit coupling.", "The remaining notes are on the crystal's structure and ground state.", "In a crystal of molecules, the gap in r²SCAN+rVV10 was typically 35 to 45% narrower than by G₀W₀ in our tests."], "values": {"mean_charges_e": {"N": -1.17, "H": 0.18, "Pt": 1.24, "C": 0.61, "O": -1.2, "Br": -0.36}, "charges_of_unlike_sites_e": {"N1": -1.12, "N2": -1.31, "N3": -1.09, "H1": 0.03, "H2": 0.07, "H3": 0.49, "H4": 0.11, "H5": 0.49, "H6": 0.49, "H7": 0.06, "H8": 0.5, "H9": 0.04, "H10": 0.48, "H11": 0.04, "H12": 0.06, "H13": 0.02, "H14": 0.05, "H15": 0.45, "H16": 0.01, "H17": 0.05, "H18": 0.01, "H19": 0.05, "C1": 1.5, "C2": 0.33, "C3": 0.33, "C4": 1.69, "C5": 0.0, "C6": 1.67, "C7": -0.01, "C8": -0.02, "C9": 0.01, "O1": -1.27, "O2": -1.13, "O3": -1.24, "O4": -1.24, "O5": -1.14}, "mean_basin_volumes_Å3": {"N": 13.0, "H": 5.2, "Pt": 14.0, "C": 7.7, "O": 16.2, "Br": 35.1}}, "structure": {"cell": {"a": 8.12, "b": 9.309, "c": 11.328, "alpha": 107.24, "beta": 108.25, "gamma": 94.61}, "sites": [["N", "2i", 0.0452, 0.2464, 0.2539], ["N", "2i", 0.1048, 0.8441, 0.3288], ["N", "2i", 0.2467, 0.9378, 0.9959], ["H", "2i", 0.014, 0.2253, 0.5511], ["H", "2i", 0.0246, 0.3717, 0.6976], ["H", "2i", 0.0645, 0.1366, 0.2462], ["H", "2i", 0.0767, 0.2722, 0.8562], ["H", "2i", 0.0922, 0.3167, 0.3513], ["H", "2i", 0.1174, 0.2849, 0.2055], ["H", "2i", 0.1757, 0.6994, 0.4394], ["H", "2i", 0.1658, 0.916, 0.0453], ["H", "2i", 0.1812, 0.0601, 0.4783], ["H", "2i", 0.2223, 0.0362, 0.9763], ["H", "2i", 0.2592, 0.5232, 0.2337], ["H", "2i", 0.292, 0.0331, 0.3626], ["H", "2i", 0.303, 0.3581, 0.7937], ["H", "2i", 0.3423, 0.9424, 0.4847], ["H", "2i", 0.3749, 0.9604, 0.0587], ["H", "2i", 0.3858, 0.7734, 0.2347], ["H", "2i", 0.4028, 0.5773, 0.4024], ["H", "2i", 0.4235, 0.2117, 0.6276], ["H", "2i", 0.4794, 0.5718, 0.0885], ["Pt", "2i", 0.2174, 0.757, 0.8314], ["C", "2i", 0.0203, 0.8338, 0.2046], ["C", "2i", 0.0573, 0.7302, 0.3827], ["C", "2i", 0.2378, 0.9781, 0.4185], ["C", "2i", 0.3066, 0.5124, 0.6383], ["C", "2i", 0.3944, 0.5685, 0.3027], ["C", "2i", 0.4333, 0.32, 0.1441], ["C", "2i", 0.4403, 0.3947, 0.8072], ["C", "2i", 0.4784, 0.5249, 0.7495], ["C", "2i", 0.4768, 0.7099, 0.2817], ["O", "2i", 0.0481, 0.9348, 0.1579], ["O", "2i", 0.1843, 0.5852, 0.6635], ["O", "2i", 0.2767, 0.4221, 0.5267], ["O", "2i", 0.2723, 0.2765, 0.1061], ["O", "2i", 0.477, 0.764, 0.9167], ["Br", "2i", 0.1384, 0.5872, 0.9438], ["Br", "2i", 0.3044, 0.9424, 0.7331]], "relaxed_in": "r²SCAN+rVV10", "starting_structure": "a measured one from the Crystallography Open Database"}, "ground_state": {"method": "r²SCAN+rVV10", "program": "our DFT code", "energy_above_hull_meV_per_atom": 195, "magnetic_order": "none"}, "notes_on_the_results": {"notes": ["The basins leave out 2% of the cell, where the density is under 0.001 electrons per bohr³."]}, "run_times": {"this_property": ["Our DFT code, r²SCAN+rVV10 single point with Bader charges (78 atoms, 48 k-points): 47 s on 16 vCPUs (Intel Xeon)."]}}